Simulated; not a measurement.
{"formula": "Ca6InN5", "space_group": "P6_3/mcm", "property": "relaxed structure and formation energy", "method": {"name": "r²SCAN", "program": "dft", "known_error": "On compounds other than oxides and halides in our tests, it missed measured formation enthalpies by 0.06 eV per atom and volumes by 1.6% on average. Its competing phases and elements may have used any of our builds. Put on one zero, their energies agreed within 0.13 meV per atom in nine of ten, but about one magnetic run in fifty ended in another state."}, "notes": ["A learned potential took the relaxation's first steps, and DFT finished it. No distortion of lower symmetry was looked for, except any that an order of spins or orbitals brings, so the crystal may be unstable against one.", "The hull is built from a list of measured and predicted phases of these elements, in the same method. Most of those were relaxed by a learned potential and then loosely by DFT, which in a few left the potential's cell as it was.", "A label such as N1 counts that element's sites, in the structure's order.", "The formation energy is relative to fcc Ca, tetragonal In and N₂ molecules.", "Our list of phases has no other structure of this formula, so none was compared."], "caution": "Some of these results are doubtful; see the notes after them.", "structure": {"cell": {"a": 6.464, "c": 12.29}, "sites": [["Ca", "12k", 0.4187, 0, 0.121], ["In", "2a", 0, 0, 0.25], ["N", "4d", "1/3", "2/3", 0], ["N", "6g", 0.6831, 0, 0.25]], "relaxed_in": "r²SCAN", "before_relaxation": {"source": "a guess, made by putting other elements into another crystal's structure, and relaxing or resizing it with learned potentials", "space_group": "P6_3/mcm", "cell": {"a": 6.467, "c": 12.311}, "sites": [["Ca", "12k", 0.4191, 0, 0.1209], ["In", "2a", 0, 0, 0.25], ["N", "4d", "1/3", "2/3", 0], ["N", "6g", 0.6828, 0, 0.25]]}}, "values": {"formation_energy_eV_per_atom": -0.8, "energy_above_hull_meV_per_atom": 70, "cohesive_energy_eV_per_atom": 4.04, "band_gap_eV": 0.97, "gap_is_direct": true, "least_direct_gap_eV": 0.97, "density_g_per_cm3": 3.18, "volume_Å3_per_atom": 18.53, "magnetic_order": "none", "dimensions_of_bonding": 3, "is_polar": false, "nearest_neighbours_Å": {"In–N": 2.05, "Ca–N": 2.33}, "neighbours": {"Ca": "5 N (1 at 2.33, 2 at 2.44 and 2 at 2.91 Å) [CaN₅ square pyramid]", "In": "3 N at 2.05 Å [InN₃ trigonal plane]", "N1": "6 Ca at 2.44 Å", "N2": "1 In at 2.05 Å and 6 Ca (2 at 2.33 and 4 at 2.91 Å)"}, "shortest_distances_of_other_pairs_Å": {"Ca–In": 3.14, "Ca–Ca": 3.15}, "lowest_mixture_of_other_formulas": [{"formula": "Ca3N2", "space_group": "Ia-3", "share_of_atoms": 0.417, "formation_energy_eV_per_atom": -0.953, "structure_is_from": "the Materials Project"}, {"formula": "CaN", "space_group": "C2/m", "share_of_atoms": 0.333, "formation_energy_eV_per_atom": -0.856, "structure_is_by_analogy": true}, {"formula": "CaInN", "space_group": "Cmcm", "share_of_atoms": 0.25, "formation_energy_eV_per_atom": -0.752, "structure_is_from": "our own calculations"}], "energy_above_that_mixture_meV_per_atom": 70}, "notes_on_the_results": {"notes": ["In a separate calculation of its elastic constants at 0 K, a strain lowered the structure's energy, so it came out mechanically unstable. These values are for it undistorted.", "Through its 5 N, Ca shares a face with 1 Ca, edges with 5 Ca and 1 In, and corners with 12 Ca (Ca–N–Ca 107 to 157°) and 1 In. Through its 3 N, In shares edges with 6 Ca, and corners with 6 Ca.", "The relaxed crystal is itself among the listed phases, one built by analogy with a form of Ca₆GaN₅.", "No moments survive from a start with parallel spins.", "The band gap is direct, at Γ.", "At its size, the gap in r²SCAN is typically 20 to 40% too narrow, by our tests, and can be under half the real one."]}, "run_times": {"relaxation_and_ground_state": ["The learned potential PET-MAD, first guess at the structure, which DFT may not use (24 atoms): 11 s on 4 vCPUs (AMD EPYC).", "r²SCAN single point, 2 runs (24 atoms): 20 s (108 k-points) and 21 s (32 k-points, spin-polarised) on 4 vCPUs (AMD EPYC).", "r²SCAN relaxation (24 atoms, 75 k-points, 5 steps): 13 s on 16 vCPUs (AMD EPYC).", "r²SCAN single point with band energies (24 atoms, 75 k-points, bands at 56 k-points): 13 s on 16 vCPUs (AMD EPYC).", "r²SCAN single point with band energies (24 atoms, 75 k-points, bands at 3 k-points): 17 s on 4 vCPUs (AMD EPYC).", "Together these used 12 vCPU-minutes."]}}